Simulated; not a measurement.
{"material": "amorphous Sb₅₃Ge₉Te₃₈", "family": "selector and phase-change alloys", "design": {"base": "Sb", "second": "Ge", "second_percent": 9, "third": "Te", "third_percent": 38, "fourth": null, "fourth_percent": 0}, "nominal_atomic_percent": {"Ge": 9.0, "Sb": 53.0, "Te": 38.0}, "method": "One cell of this glass, which learned potentials quenched from the melt and DFT then relaxed. One cell's values scatter about the glass's. The melts were cooled under a load, which was chosen to bring six trial glasses near their measured densities. So fast a quench leaves more disorder than a real glass has, and the composition may really crystallise or unmix. VASP then calculated the cells in r²SCAN+rVV10 at one k-point, without spin. A cell counts as relaxed if no force is over 0.15 eV/Å. A learned potential proposes how the ions follow a strain or a field, and directions in which it slides are pinned. That can leave one cell's modulus a fifth too high. The moduli are Voigt's averages, an upper bound. Neighbours are counted within 0.4 Å of the sum of their covalent radii but not across four-membered rings, and their means are over the atoms. The mean bond length averages each kind of bond's median. The formation energy is from the elements' crystals and molecules, whose runs had their own cutoff and k-meshes, with no correction. The electrons' responses are plain r²SCAN's. The spectrum is of independent electrons on a finer mesh, with the empty bands raised by HSE06's shift. Tauc's line is fitted where α is 100,000 to 400,000 per cm. The index is at 1550 nm, from that spectrum alone. The index leaves out the defects' absorption, below the Tauc gap or under 0.25 eV in r²SCAN. A nearly gapless cell's index can be a fifth from the others'.", "check_against_measurements": {"summary": "Against measurements on chalcogenide films and glasses, this method's mean error, and its root-mean-square error in a change, were: density 3% low and 4% (32 cases, and 1 with no value); Young's modulus 14% low and 20% (32 cases); index 7% high and 11% (18 cases); dielectric constant κ 4% high and 24% (8 cases, and 2 with no value); Tauc gap 22% low and 29% (27 cases). Over amorphous materials of all sorts, they were 1% high and 2% for 50 bond lengths, and 1% high and 13% for 53 coordination numbers. Between like materials the Tauc gap did no better than predicting no change. There were too few cases to judge dielectric constant κ. No formation energy or thermal conductivity was compared.", "properties": {"density": {"bar": "met", "least_change_taken_as_resolved": "10%"}, "Young's modulus": {"bar": "missed, with an error in a change of 20%, against a bar of 13% and 44% for predicting no change", "least_change_taken_as_resolved": "22%"}, "refractive index": {"bar": "missed, with an error in a change of 11%, against a bar of 3.5% and 22% for predicting no change", "least_change_taken_as_resolved": "13%"}, "mean bond length": {"bar": "missed, with an error in a change of 2.7% among films, against a bar of 2% and 22% for predicting no change", "least_change_taken_as_resolved": "4%"}, "mean coordination number": {"bar": "missed, with an error in a change of 13% (15% among films), against a bar of 10% and 69% for predicting no change", "least_change_taken_as_resolved": "17%"}}, "failed": {"Tauc gap, between like materials": "an error in a change of 29%, against a bar of 9% and 24% for predicting no change"}}, "atoms_in_the_cell": {"Ge": 9, "Sb": 54, "Te": 39}, "density_g_per_cm3": 5.884, "youngs_modulus_gpa": 24.341, "mean_coordination": 2.922, "mean_bond_length_angstrom": 2.864, "formation_energy_ev_per_atom": 0.063, "bulk_modulus_gpa": 19.039, "shear_modulus_gpa": 9.457, "failures": [], "structure_from_the_learned_potential": {"cubic_cell_side_angstrom": 14.878, "positions_angstrom": {"Ge": [[10.895, 8.208, 14.822], [0.389, 11.09, 13.112], [3.111, 12.313, 2.978], [4.88, 6.721, 11.091], [6.961, 5.869, 12.301], [9.153, 2.819, 11.286], [7.287, 11.784, 10.371], [1.134, 7.299, 12.992], [4.814, 0.977, 2.657]], "Sb": [[5.877, 14.625, 0.538], [6.506, 2.088, 10.226], [14.693, 12.009, 5.424], [8.107, 14.371, 5.032], [13.15, 11.381, 14.761], [8.456, 14.826, 12.113], [1.069, 13.487, 11.998], [12.428, 4.283, 1.905], [3.171, 5.361, 4.378], [13.293, 6.265, 3.884], [5.6, 11.071, 8.457], [7.956, 11.216, 14.326], [11.611, 11.742, 12.238], [6.151, 13.124, 12.362], [9.32, 13.386, 9.789], [11.46, 5.477, 12.799], [2.128, 13.245, 8.246], [9.575, 5.745, 5.388], [11.407, 9.602, 5.907], [6.139, 9.854, 5.402], [1.718, 14.695, 14.558], [9.995, 3.614, 3.412], [11.541, 5.14, 8.297], [9.446, 14.027, 2.464], [14.165, 9.01, 5.069], [13.083, 0.515, 3.726], [7.928, 0.486, 8.182], [14.043, 5.657, 14.411], [7.084, 12.414, 1.971], [13.753, 4.669, 6.341], [4.437, 0.07, 10.945], [8.48, 8.141, 8.787], [13.126, 14.693, 8.043], [5.663, 12.726, 4.771], [3.823, 1.482, 13.359], [4.779, 6.843, 0.922], [14.674, 7.325, 7.3], [1.365, 9.49, 9.241], [2.043, 3.252, 11.887], [1.695, 4.197, 8.124], [5.556, 5.141, 7.127], [1.222, 8.902, 2.642], [13.097, 2.242, 11.258], [1.017, 5.948, 2.558], [9.922, 13.302, 14.015], [10.391, 7.962, 3.754], [8.045, 9.474, 11.408], [0.093, 0.113, 5.88], [6.322, 4.423, 1.284], [9.077, 5.57, 10.661], [6.818, 1.931, 4.129], [7.013, 7.782, 14.225], [13.174, 14.225, 12.252], [2.308, 2.855, 5.611]], "Te": [[14.364, 12.254, 8.823], [5.26, 9.227, 12.317], [3.277, 11.471, 10.306], [5.395, 13.781, 7.577], [8.273, 1.434, 1.17], [8.425, 10.586, 7.097], [13.372, 8.188, 0.793], [5.01, 2.201, 6.431], [11.759, 8.013, 8.43], [11.104, 8.458, 12.263], [14.707, 2.585, 13.659], [11.654, 12.281, 4.369], [2.6, 6.984, 6.678], [0.941, 1.688, 9.607], [2.55, 0.106, 3.494], [3.261, 5.662, 13.65], [10.979, 2.562, 13.286], [6.852, 6.047, 4.658], [10.15, 10.384, 1.119], [3.965, 9.354, 3.045], [4.22, 3.996, 9.707], [3.581, 12.576, 0.234], [0.365, 12.121, 2.628], [7.99, 4.224, 8.182], [3.816, 3.19, 1.697], [9.615, 6.033, 0.557], [14.636, 2.697, 2.73], [2.561, 11.377, 6.17], [5.623, 7.773, 8.626], [2.168, 9.468, 14.2], [7.875, 9.366, 3.207], [2.17, 7.064, 10.493], [14.236, 9.48, 11.296], [13.175, 14.264, 0.172], [6.644, 3.546, 13.416], [11.223, 1.979, 5.343], [10.593, 1.943, 9.191], [11.002, 13.155, 6.957], [13.367, 5.183, 10.559]]}}, "structure_relaxed_by_dft": {"cubic_cell_side_angstrom": 15.102, "positions_angstrom": {"Ge": [[11.069, 8.272, 0.115], [0.419, 11.159, 13.219], [3.225, 12.529, 3.193], [5.169, 7.005, 11.27], [7.118, 5.86, 12.467], [9.245, 2.757, 11.367], [7.319, 12.187, 10.418], [1.276, 7.359, 13.493], [4.978, 1.048, 2.699]], "Sb": [[6.02, 14.95, 0.53], [6.19, 2.016, 10.504], [14.934, 12.169, 5.425], [8.212, 14.585, 5.152], [13.152, 11.247, 14.56], [8.5, 0.033, 12.137], [1.078, 13.632, 12.273], [12.509, 3.327, 1.493], [3.126, 5.366, 4.223], [13.636, 6.373, 3.823], [5.751, 11.328, 8.461], [8.238, 11.507, 14.495], [11.746, 12.323, 12.255], [6.146, 13.452, 12.47], [9.149, 13.967, 9.583], [11.545, 5.506, 13.07], [2.016, 13.315, 8.476], [9.716, 6.077, 5.517], [11.671, 9.817, 5.904], [6.308, 10.069, 5.43], [1.804, 14.875, 14.806], [10.278, 4.004, 3.381], [11.794, 5.209, 8.672], [9.664, 14.336, 2.635], [14.305, 8.944, 5.003], [13.154, 0.627, 3.947], [7.365, 0.705, 8.142], [13.937, 5.274, 14.881], [7.319, 12.772, 1.908], [14.026, 4.886, 6.659], [4.224, 15.069, 11.079], [8.646, 8.29, 9.071], [13.284, 14.746, 8.198], [5.867, 12.914, 4.629], [3.738, 1.482, 13.444], [5.198, 7.062, 0.837], [14.757, 7.581, 7.483], [1.707, 9.418, 9.287], [1.974, 3.265, 11.984], [1.56, 4.471, 8.013], [5.665, 5.177, 7.211], [1.326, 9.03, 2.402], [13.202, 2.253, 11.36], [1.011, 5.909, 2.373], [10.043, 13.718, 14.115], [10.399, 8.271, 3.798], [8.313, 9.969, 11.547], [0.005, 15.098, 6.004], [6.445, 4.487, 1.311], [9.086, 5.664, 10.614], [7.023, 2.012, 4.161], [7.502, 7.798, 14.313], [13.489, 14.594, 12.765], [2.173, 2.957, 5.597]], "Te": [[14.51, 12.327, 9.105], [5.637, 9.435, 12.467], [3.334, 11.558, 10.407], [5.262, 13.961, 7.481], [8.526, 1.558, 1.446], [8.46, 10.832, 7.165], [13.434, 7.975, 1.194], [4.919, 2.42, 6.299], [11.978, 8.12, 8.585], [11.675, 8.54, 12.738], [14.868, 2.543, 13.857], [11.893, 12.394, 4.436], [2.502, 6.921, 6.598], [0.827, 1.782, 9.837], [2.762, 0.07, 3.593], [3.457, 5.775, 14.11], [11.048, 2.567, 13.4], [7.021, 6.135, 4.767], [10.323, 10.595, 1.078], [3.782, 9.067, 3.561], [4.338, 4.052, 9.919], [3.797, 12.895, 0.419], [0.499, 12.129, 2.685], [8.129, 4.191, 8.303], [3.899, 3.257, 1.708], [9.64, 6.124, 0.595], [14.771, 2.839, 3.069], [2.563, 11.566, 6.303], [5.831, 7.896, 8.847], [2.254, 9.682, 14.572], [7.982, 9.682, 3.179], [2.495, 7.231, 10.972], [14.726, 9.492, 11.316], [13.472, 13.949, 0.401], [6.91, 3.596, 13.691], [11.119, 2.1, 5.326], [10.905, 2.136, 9.291], [11.117, 13.378, 7.018], [13.569, 5.198, 10.912]]}}, "run_times": ["melt and quench on a learned NEP in LAMMPS, and an anneal on PET-MAD-S 1.6, 6 runs (98 to 102 atoms): 1,579 to 1,955 s each on 4 vCPUs (AMD EPYC).", "r²SCAN+rVV10 relaxation in VASP, 6 runs (98 to 102 atoms): 639 to 2,385 s each on 16 vCPUs (AMD EPYC, Intel Xeon).", "r²SCAN response to a field in VASP, with no result, 3 runs: 115 to 11,904 s each on 16 vCPUs (AMD EPYC).", "r²SCAN+rVV10 elastic constants in VASP, 6 runs (98 to 102 atoms): 1,189 to 2,762 s each on 16 vCPUs (AMD EPYC).", "HSE06 levels in VASP, 4 runs (98 to 102 atoms): 161 to 218 s each on 16 vCPUs (AMD EPYC).", "r²SCAN optical spectrum in VASP, 4 runs (98 to 102 atoms): 479 to 722 s each on 16 vCPUs (AMD EPYC, Intel Xeon).", "r²SCAN response to a field in VASP (98 atoms): 5,322 s on 16 vCPUs (AMD EPYC).", "r²SCAN+rVV10 force constants in VASP (98 atoms): 569 s on 16 vCPUs (Intel Xeon)."]}